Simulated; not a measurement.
{"material": "β-Al₀.₅Ga₁.₅O₃/β-Al₀.₇₅In₀.₅Ga₀.₇₅O₃ on β-Ga₂O₃(001)", "family": "junctions of β-Ga₂O₃'s alloys", "design": {"substrate": "beta-Ga2O3", "face": "001", "first": "beta-Al0.5Ga1.5O3", "second": "beta-Al0.75In0.5Ga0.75O3"}, "junction": "β-Al₀.₅Ga₁.₅O₃/β-Al₀.₇₅In₀.₅Ga₀.₇₅O₃ on β-Ga₂O₃(001)", "structure": "β-gallia", "substrate": "β-Ga₂O₃", "face": "(001)", "method": {"program": "dft", "version": "0.2.0 for most permittivities and relaxations of superlattices", "settings": "PAW at 520 eV. Each layer is relaxed in r²SCAN as a strained bulk crystal. Its band edges are those of a dielectric-dependent hybrid, which is PBE0 with its share of exact exchange set once to the inverse of the layer's electronic permittivity in r²SCAN. r²SCAN adds the shifts from a finer k-mesh and from spin–orbit coupling. The potentials at the atoms of an r²SCAN superlattice line up the two layers, whose middles are held while the interfaces relax, and the barriers are the mean of its two interfaces'."}, "check_against_measurements": {"summary": "The barrier for electrons was compared with 10 measured junctions of β-(Al,Ga)₂O₃ on β-Ga₂O₃ (Bhuiyan et al., 2020, 2021 and 2023; Wakabayashi et al., 2018), each a valence offset from photoemission plus measured gaps, with up to 52% Al, which was rounded to eighths. Its mean error was 0.07 eV in a value and 0.12 eV in a change between two junctions, but nine of the ten come from one laboratory and are uncertain by 0.15 to 0.2 eV, and four are on (100), which isn't offered here since its calculated value depends by up to 0.2 eV on where the alloy's cell is cut. The barrier for holes, on which the type of alignment rests, failed its check, and the face's effect, alloys with In or more Al, other substrates and the gaps are unchecked.", "properties": {"barrier for electrons": {"bar": "met", "least_change_taken_as_resolved": "0.2 eV"}}, "failed": {"barrier for holes": "an error in a change of 0.133 eV, against a bar of 0.06 and 0.125 for predicting no change"}}, "warnings": "An alloy is one small ordered cell, the interfaces are undoped, and the atoms don't vibrate. Whether a layer could be grown, or would relax its strain, separate or take another structure, is untested.", "definitions": "The barrier for electrons is the second layer's conduction edge less the first's, and that for holes is the first's valence edge less the second's. Of the four methods, the last is the result, and the only one that the check against measurements speaks of. The substrate only sets the lattice in the plane. Strain is positive under tension, against a lattice that in an alloy is interpolated linearly between calculated ones.", "barriers_from_the_first_layer_into_the_second_eV": {"r²SCAN": {"electrons": -0.261, "holes": -0.102}, "HSE06": {"electrons": -0.312, "holes": -0.109}, "dielectric-dependent hybrid": {"electrons": -0.312, "holes": -0.09}, "that hybrid with spin–orbit coupling": {"electrons": -0.311, "holes": -0.089}}, "calculated_alignment": "between straddling and staggered, as one barrier is under 0.1 eV", "layers": [{"material": "β-Al₀.₅Ga₁.₅O₃", "is_an_ordered_model_of_an_alloy": true, "strains_along_the_cell_vectors_in_the_plane_percent": [0.92, 1.06], "principal_strains_in_the_plane_percent": [0.92, 1.06], "strain_along_the_growth_percent": -0.59, "mean_bonds_A": {"Al–O": 1.951, "Ga–O": 1.999, "Ga–O in tetrahedra": 1.849}, "electronic_permittivity_r2scan": 3.57, "share_of_exact_exchange": 0.28, "orbitals_of_the_edges_r2scan": {"valence": {"O 2p": 0.985, "Ga 3d": 0.01}, "conduction": {"O 2s": 0.305, "O 2p": 0.045, "Al 3s": 0.077, "Ga 4s": 0.563, "Ga 4p": 0.009}}, "gap_eV": {"r²SCAN": 3.231, "HSE06": 4.358, "dielectric-dependent hybrid": 5.39, "that hybrid with spin–orbit coupling": 5.391}, "structure_before_relaxing_A": {"symbols": ["O", "O", "O", "O", "O", "O", "O", "O", "O", "O", "O", "O", "Al", "Ga", "Al", "Ga", "Ga", "Ga", "Ga", "Ga"], "cell": [[12.254, 0.0, 0.0], [0.0, 3.039, 0.0], [-1.37286, 0.0, 5.559952]], "positions": [[1.870895, 0.0, 0.611595], [7.997895, 1.5195, 0.611595], [5.725159, 0.0, 1.428908], [11.852159, 1.5195, 1.428908], [9.534118, 0.0, 2.429699], [3.407118, 1.5195, 2.429699], [1.347022, 0.0, 3.130253], [7.474022, 1.5195, 3.130253], [5.155981, 0.0, 4.131044], [-0.971019, 1.5195, 4.131044], [9.010245, 0.0, 4.948357], [2.883245, 1.5195, 4.948357], [7.656562, 0.0, 1.745825], [1.529562, 1.5195, 1.745825], [3.224578, 0.0, 3.814127], [9.351578, 1.5195, 3.814127], [10.869704, 0.0, 1.13979], [4.742704, 1.5195, 1.13979], [0.011436, 0.0, 4.420162], [6.138436, 1.5195, 4.420162]]}, "structure_after_relaxing_A": {"symbols": ["O", "O", "O", "O", "O", "O", "O", "O", "O", "O", "O", "O", "Al", "Ga", "Al", "Ga", "Ga", "Ga", "Ga", "Ga"], "cell": [[12.254, 0.0, 0.0], [0.0, 3.039, 0.0], [-1.407166, 0.0, 5.559768]], "positions": [[1.867598, 0.0, 0.611513], [7.915842, 1.5195, 0.636175], [5.770689, 0.0, 1.440242], [11.859585, 1.5195, 1.445513], [9.446113, -0.0, 2.381361], [3.41795, 1.5195, 2.460715], [1.400721, 0.0, 3.178407], [7.428883, 1.5195, 3.099052], [5.076145, -0.0, 4.119525], [-1.012752, 1.5195, 4.114254], [8.979236, -0.0, 4.948254], [2.930992, 1.5195, 4.923593], [7.609918, -0.0, 1.73803], [1.535847, 1.5195, 1.765128], [3.236915, 0.0, 3.821738], [9.310986, 1.5195, 3.79464], [10.857076, 0.0, 1.156322], [4.765318, 1.5195, 1.150138], [-0.010243, 0.0, 4.403445], [6.081516, 1.5195, 4.40963]]}}, {"material": "β-Al₀.₇₅In₀.₅Ga₀.₇₅O₃", "is_an_ordered_model_of_an_alloy": true, "strains_along_the_cell_vectors_in_the_plane_percent": [-1.57, -1.46], "principal_strains_in_the_plane_percent": [-1.57, -1.46], "strain_along_the_growth_percent": 1.46, "mean_bonds_A": {"In–O": 2.13, "Al–O": 1.963, "Al–O in tetrahedra": 1.796, "Ga–O in tetrahedra": 1.834}, "electronic_permittivity_r2scan": 3.53, "share_of_exact_exchange": 0.283, "orbitals_of_the_edges_r2scan": {"valence": {"O 2s": 0.005, "O 2p": 0.97, "Al 3p": 0.011}, "conduction": {"O 2s": 0.274, "O 2p": 0.11, "In 5s": 0.237, "In 5p": 0.017, "Al 3s": 0.089, "Ga 4s": 0.261, "Ga 4p": 0.006}}, "gap_eV": {"r²SCAN": 2.868, "HSE06": 3.937, "dielectric-dependent hybrid": 4.989, "that hybrid with spin–orbit coupling": 4.99}, "structure_before_relaxing_A": {"symbols": ["O", "O", "O", "O", "O", "O", "O", "O", "O", "O", "O", "O", "In", "Al", "In", "Al", "Al", "Ga", "Ga", "Ga"], "cell": [[12.254, 0.0, 0.0], [0.0, 3.039, 0.0], [-1.319176, 0.0, 5.747378]], "positions": [[1.876801, 0.0, 0.632212], [8.003801, 1.5195, 0.632212], [5.738956, 0.0, 1.477076], [11.865956, 1.5195, 1.477076], [9.557578, 0.0, 2.511604], [3.430578, 1.5195, 2.511604], [1.377246, 0.0, 3.235774], [7.504246, 1.5195, 3.235774], [5.195868, 0.0, 4.270302], [-0.931132, 1.5195, 4.270302], [9.058023, 0.0, 5.115166], [2.931023, 1.5195, 5.115166], [7.673419, 0.0, 1.804677], [1.546419, 1.5195, 1.804677], [3.261405, 0.0, 3.942701], [9.388405, 1.5195, 3.942701], [10.880709, 0.0, 1.178212], [4.753709, 1.5195, 1.178212], [0.054115, 0.0, 4.569165], [6.181115, 1.5195, 4.569165]]}, "structure_after_relaxing_A": {"symbols": ["O", "O", "O", "O", "O", "O", "O", "O", "O", "O", "O", "O", "In", "Al", "In", "Al", "Al", "Ga", "Ga", "Ga"], "cell": [[12.254, 0.0, 0.0], [0.0, 3.039, 0.0], [-1.298709, 0.0, 5.778112]], "positions": [[1.706125, 0.0, 0.634232], [8.162455, 1.5195, 0.583426], [5.629499, 0.0, 1.453882], [11.808489, 1.5195, 1.432512], [9.77017, 0.0, 2.624426], [3.262565, 1.5195, 2.322403], [1.208313, 0.0, 3.103068], [7.707022, 1.5195, 3.462701], [5.336632, 0.0, 4.300898], [-0.90853, 1.5195, 4.318734], [9.261137, 0.0, 5.210167], [2.773596, 1.5195, 5.185341], [7.724543, 0.0, 1.924973], [1.375193, 1.5195, 1.734255], [3.252093, 0.0, 3.846607], [9.548168, 1.5195, 4.074853], [10.920816, 0.0, 1.201477], [4.648084, 1.5195, 1.113076], [0.05838, 0.0, 4.596423], [6.308166, 1.5195, 4.657663]]}}], "superlattice": {"thicknesses_A": {"β-Al₀.₅Ga₁.₅O₃": 13.9, "β-Al₀.₇₅In₀.₅Ga₀.₇₅O₃": 14.4}, "atoms_held": [1, 4, 7, 10, 13, 16, 19, 21, 23, 25, 26, 28, 31, 34, 37, 39, 41, 44, 46, 48, 51, 53, 54, 56, 58, 60, 63, 66, 69, 72, 75, 78, 80, 82, 85, 88, 91, 93, 95, 98], "structure_before_relaxing_A": {"symbols": ["O", "O", "O", "O", "O", "O", "O", "O", "O", "O", "O", "O", "O", "O", "O", "O", "O", "O", "O", "O", "O", "O", "O", "O", "O", "O", "O", "O", "O", "O", "Al", "Al", "Al", "Ga", "Ga", "Ga", "Al", "Al", "Ga", "Ga", "Ga", "Ga", "Ga", "Ga", "Ga", "Ga", "Ga", "Ga", "Ga", "Ga", "O", "O", "O", "O", "O", "O", "O", "O", "O", "O", "O", "O", "O", "O", "O", "O", "O", "O", "O", "O", "O", "O", "O", "O", "O", "O", "O", "O", "O", "O", "In", "In", "Al", "Al", "In", "In", "In", "Al", "Al", "Al", "Al", "Al", "Ga", "Ga", "Ga", "Ga", "Ga", "Ga", "Ga", "Ga"], "cell": [[12.254, 0.0, 0.0], [0.0, 3.039, 0.0], [5.489313, 0.0, 28.3447]], "positions": [[1.867598, 0.0, 0.611513], [12.714432, 0.0, 6.171281], [11.307266, 0.0, 11.731049], [7.915842, 1.5195, 0.636175], [6.508676, 1.5195, 6.195943], [5.10151, 1.5195, 11.755711], [5.770689, 0.0, 1.440242], [4.363523, 0.0, 7.00001], [2.956357, 0.0, 12.559778], [11.859585, 1.5195, 1.445513], [10.452419, 1.5195, 7.005281], [9.045253, 1.5195, 12.565049], [9.446113, 0.0, 2.381361], [8.038947, 0.0, 7.941129], [6.631781, 0.0, 13.500897], [3.41795, 1.5195, 2.460715], [2.010784, 1.5195, 8.020483], [12.857618, 1.5195, 13.580251], [1.400721, 0.0, 3.178407], [12.247555, 0.0, 8.738175], [7.428883, 1.5195, 3.099052], [6.021717, 1.5195, 8.65882], [5.076145, 0.0, 4.119525], [3.668979, 0.0, 9.679293], [11.241248, 1.5195, 4.114254], [9.834082, 1.5195, 9.674022], [8.979236, 0.0, 4.948254], [7.57207, 0.0, 10.508022], [2.930992, 1.5195, 4.923593], [13.777826, 1.5195, 10.483361], [7.609918, 0.0, 1.73803], [6.202752, 0.0, 7.297798], [4.795586, 0.0, 12.857566], [1.535847, 1.5195, 1.765128], [12.382681, 1.5195, 7.324896], [10.975515, 1.5195, 12.884664], [3.236915, 0.0, 3.821738], [1.829749, 0.0, 9.381506], [9.310986, 1.5195, 3.79464], [7.90382, 1.5195, 9.354408], [10.857076, 0.0, 1.156322], [9.44991, 0.0, 6.71609], [8.042744, 0.0, 12.275858], [4.765318, 1.5195, 1.150138], [3.358152, 1.5195, 6.709906], [14.204986, 1.5195, 12.269674], [12.243757, 0.0, 4.403445], [10.836591, 0.0, 9.963213], [6.081516, 1.5195, 4.40963], [4.67435, 1.5195, 9.969398], [9.792855, 0.0, 17.422708], [8.494146, 0.0, 23.20082], [3.995185, 1.5195, 17.371902], [14.950476, 1.5195, 23.150014], [13.716229, 0.0, 18.242358], [12.41752, 0.0, 24.02047], [7.641219, 1.5195, 18.220988], [6.34251, 1.5195, 23.9991], [5.6029, 0.0, 19.412902], [16.558191, 0.0, 25.191014], [11.349295, 1.5195, 19.110879], [10.050586, 1.5195, 24.888991], [10.593752, 0.0, 14.113432], [9.295043, 0.0, 19.891544], [7.996334, 0.0, 25.669656], [4.838461, 1.5195, 14.473065], [15.793752, 1.5195, 20.251177], [14.495043, 1.5195, 26.029289], [14.722071, 0.0, 15.311262], [13.423362, 0.0, 21.089374], [12.124653, 0.0, 26.867486], [8.476909, 1.5195, 15.329098], [7.1782, 1.5195, 21.10721], [5.879491, 1.5195, 26.885322], [6.392576, 0.0, 16.220531], [5.093867, 0.0, 21.998643], [16.049158, 0.0, 27.776755], [12.159035, 1.5195, 16.195705], [10.860326, 1.5195, 21.973817], [9.561617, 1.5195, 27.751929], [15.811273, 0.0, 18.713449], [14.512564, 0.0, 24.491561], [9.461923, 1.5195, 18.522731], [8.163214, 1.5195, 24.300843], [12.637532, 0.0, 14.856971], [11.338823, 0.0, 20.635083], [10.040114, 0.0, 26.413195], [6.679607, 1.5195, 15.085217], [5.380898, 1.5195, 20.863329], [16.336189, 1.5195, 26.641441], [6.753546, 0.0, 17.989953], [5.454837, 0.0, 23.768065], [12.734814, 1.5195, 17.901552], [11.436105, 1.5195, 23.679664], [9.443819, 0.0, 15.606787], [8.14511, 0.0, 21.384899], [6.846401, 0.0, 27.163011], [3.439605, 1.5195, 15.668027], [14.394896, 1.5195, 21.446139], [13.096187, 1.5195, 27.224251]]}, "structure_after_relaxing_A": {"symbols": ["O", "O", "O", "O", "O", "O", "O", "O", "O", "O", "O", "O", "O", "O", "O", "O", "O", "O", "O", "O", "O", "O", "O", "O", "O", "O", "O", "O", "O", "O", "Al", "Al", "Al", "Ga", "Ga", "Ga", "Al", "Al", "Ga", "Ga", "Ga", "Ga", "Ga", "Ga", "Ga", "Ga", "Ga", "Ga", "Ga", "Ga", "O", "O", "O", "O", "O", "O", "O", "O", "O", "O", "O", "O", "O", "O", "O", "O", "O", "O", "O", "O", "O", "O", "O", "O", "O", "O", "O", "O", "O", "O", "In", "In", "Al", "Al", "In", "In", "In", "Al", "Al", "Al", "Al", "Al", "Ga", "Ga", "Ga", "Ga", "Ga", "Ga", "Ga", "Ga"], "cell": [[12.254, 0.0, 0.0], [0.0, 3.039, 0.0], [5.489313, 0.0, 28.3447]], "positions": [[1.822245, 0.0, 0.566394], [12.714432, 0.0, 6.171281], [11.263542, 0.0, 11.712398], [7.974648, 1.5195, 0.694831], [6.508676, 1.5195, 6.195943], [5.150019, 1.5195, 11.797207], [5.808856, 0.0, 1.415815], [4.363523, 0.0, 7.00001], [3.042114, 0.0, 12.645415], [11.837576, 1.5195, 1.45023], [10.452419, 1.5195, 7.005281], [8.984803, 1.5195, 12.509243], [9.46917, 0.0, 2.387585], [8.038947, 0.0, 7.941129], [6.694244, 0.0, 13.625459], [3.404422, 1.5195, 2.468066], [2.010784, 1.5195, 8.020483], [12.872038, 1.5195, 13.40988], [1.393192, 0.0, 3.163773], [12.247555, 0.0, 8.738175], [7.436749, 1.5195, 3.113318], [6.021717, 1.5195, 8.65882], [5.075848, 0.0, 4.096131], [3.668979, 0.0, 9.679293], [11.246112, 1.5195, 4.130141], [9.834082, 1.5195, 9.674022], [8.979236, 0.0, 4.948254], [7.541312, 0.0, 10.503381], [2.930992, 1.5195, 4.923593], [13.816331, 1.5195, 10.483905], [7.639347, 0.0, 1.79013], [6.202752, 0.0, 7.297798], [4.908521, 0.0, 12.941077], [1.516229, 1.5195, 1.723442], [12.382681, 1.5195, 7.324896], [10.875981, 1.5195, 12.839996], [3.216943, 0.0, 3.820272], [1.829749, 0.0, 9.381506], [9.338538, 1.5195, 3.799969], [7.90382, 1.5195, 9.354408], [10.853887, 0.0, 1.102073], [9.44991, 0.0, 6.71609], [7.992066, 0.0, 12.289981], [4.776548, 1.5195, 1.211484], [3.358152, 1.5195, 6.709906], [14.318587, 1.5195, 12.238278], [12.243757, 0.0, 4.403445], [10.825528, 0.0, 9.951198], [6.081516, 1.5195, 4.40963], [4.693524, 1.5195, 9.996277], [9.765313, 0.0, 17.415537], [8.494146, 0.0, 23.20082], [4.058014, 1.5195, 17.379592], [14.950476, 1.5195, 23.150014], [13.716229, 0.0, 18.242358], [12.412089, 0.0, 23.987183], [7.641219, 1.5195, 18.220988], [6.347037, 1.5195, 24.021245], [5.6029, 0.0, 19.412902], [16.54839, 0.0, 25.165962], [11.349295, 1.5195, 19.110879], [10.061809, 1.5195, 24.915177], [10.666623, 0.0, 14.220469], [9.295043, 0.0, 19.891544], [8.017256, 0.0, 25.681871], [4.796083, 1.5195, 14.312378], [15.793752, 1.5195, 20.251177], [14.474654, 1.5195, 26.007392], [14.775567, 0.0, 15.433131], [13.423362, 0.0, 21.089374], [12.174318, 0.0, 26.826014], [8.413001, 1.5195, 15.273638], [7.1782, 1.5195, 21.10721], [5.850615, 1.5195, 26.898955], [6.334053, 0.0, 16.204867], [5.093867, 0.0, 21.998643], [15.974175, 0.0, 27.651991], [12.157084, 1.5195, 16.222195], [10.860326, 1.5195, 21.973817], [9.66557, 1.5195, 27.834097], [15.811273, 0.0, 18.713449], [14.471215, 0.0, 24.480039], [9.461923, 1.5195, 18.522731], [8.187339, 1.5195, 24.305465], [12.733258, 0.0, 14.925022], [11.338823, 0.0, 20.635083], [10.067331, 0.0, 26.47174], [6.583382, 1.5195, 15.056779], [5.380898, 1.5195, 20.863329], [16.319445, 1.5195, 26.537894], [6.736426, 0.0, 17.983754], [5.454837, 0.0, 23.768065], [12.744179, 1.5195, 17.9125], [11.436105, 1.5195, 23.679664], [9.398759, 0.0, 15.611299], [8.14511, 0.0, 21.384899], [6.837465, 0.0, 27.125596], [3.522713, 1.5195, 15.64971], [14.394896, 1.5195, 21.446139], [13.109771, 1.5195, 27.269044]]}}, "run_times": ["r²SCAN relaxation of a strained layer in the DFT code, 2 runs (20 atoms): 18 to 53 s each on 16 vCPUs (AMD EPYC, Intel Xeon).", "r²SCAN bands and permittivity of a strained layer in the DFT code, 2 runs (20 atoms): 69 s each on 16 vCPUs (AMD EPYC).", "r²SCAN, HSE06, dielectric-dependent hybrid and spin–orbit levels of a strained layer in the DFT code, 2 runs (20 atoms): 55 to 104 s each on 16 vCPUs (AMD EPYC, Intel Xeon).", "r²SCAN relaxation of the superlattice (100 atoms): 79 s on 16 vCPUs (AMD EPYC)."]}